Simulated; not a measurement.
{"formula": "Ac2MgZrO6", "space_group": "P2_1/c", "property": "Bader charges", "method": {"name": "r²SCAN, with Bader's analysis of the density", "program": "our DFT code", "known_error": "In our tests on over 100 crystals, our DFT code's and VASP's mean charges of an element differed by 0.01 e in the median, and by about 0.3 e at most, in perchlorates, where our DFT code's match a calculation with all the electrons."}, "notes": ["A Bader charge is not an oxidation state: in a salt it's usually smaller, and in an alloy it also counts how the atoms share the space.", "Our own script averages the atoms' charges, and gives any maximum of the density on a bond between two like atoms of a non-metal or metalloid to those atoms.", "The values leave out spin–orbit coupling.", "The remaining notes are on the crystal's structure and ground state.", "The gap in r²SCAN is typically 20 to 30% too narrow, by our tests."], "structure": {"cell": {"a": 5.802, "b": 5.817, "c": 10.036, "beta": 125.19}, "sites": [["Mg", "2a", 0, 0, 0], ["Ac", "4e", 0.2424, 0.029, 0.7491], ["Zr", "2d", 0.5, 0, 0.5], ["O", "4e", 0.1772, 0.2159, 0.4595], ["O", "4e", 0.2415, 0.7174, 0.4579], ["O", "4e", 0.328, 0.0182, 0.2508]], "relaxed_in": "r²SCAN", "starting_structure": "a calculated one from the Alexandria database"}, "values": {"mean_charges_e": {"Mg": 1.76, "Ac": 2.26, "Zr": 2.59, "O": -1.48}, "mean_basin_volumes_Å3": {"Mg": 4.6, "Ac": 20.8, "Zr": 9.7, "O": 13.8}}, "ground_state": {"method": "r²SCAN", "program": "our DFT code", "energy_above_hull_meV_per_atom": 0, "magnetic_order": "none"}, "run_times": {"this_property": ["Our DFT code, r²SCAN single point with Bader charges (20 atoms, 150 k-points): 13 s on 16 vCPUs (AMD EPYC)."]}}